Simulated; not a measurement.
{"formula": "CuO", "space_group": "C2/c", "property": "formation and cohesive energy", "units": {"formation energy": "eV per atom", "cohesive energy": "eV per atom"}, "notes": ["These energies are for 0 K, without zero-point motion, and without spin–orbit coupling unless their method names it.", "The starting structure is a measured one from the Crystallography Open Database, with 4 atoms in the primitive cell.", "The ground states with a U are in r²SCAN+U (U = 3 eV on Cu).", "Each ground state has the lowest of a few collinear magnetic orders, which needn't be the real crystal's.", "A method without structure_from relaxed the crystal itself. Its time sums all of its runs on this crystal, with any search of magnetic orders. A method with structure_from starts from that ground state, whose runs its time leaves out, and so does one with relaxed_again_from, which then relaxes the crystal by its own method. Runs on elements and free atoms, which many crystals share, are mostly left out too. Machines differ, so like runs' times can differ severalfold. K-points are counted before symmetry."], "calculated": {"the local density approximation": [{"method": "LDA", "program": "our DFT code", "notes": ["Its PAW files were made for PBE, and in tests two programs' LDA formation energies typically differed by 0.01 eV per atom, and by 0.02 in oxides."], "values": {"formation energy": -0.798}, "magnetic_order": "none", "vCPU_hours": 0.18, "longest_run": "Our DFT code, LDA relaxation (4 atoms, 980 k-points, 8 steps): 11 s on 4 vCPUs (AMD EPYC)"}], "GGAs": [{"method": "BLYP", "program": "our DFT code", "values": {"formation energy": -0.688}, "magnetic_order": "none", "vCPU_hours": 0.25, "longest_run": "Our DFT code, BLYP single point (8 atoms, 250 k-points, spin-polarised, light settings): 17 s on 4 vCPUs (AMD EPYC)"}, {"method": "PBE", "program": "our DFT code", "values": {"formation energy": -0.57}, "magnetic_order": "none", "vCPU_hours": 0.18, "longest_run": "Our DFT code, PBE relaxation (4 atoms, 980 k-points, 8 steps): 12 s on 4 vCPUs (AMD EPYC)"}, {"method": "PBEsol", "program": "our DFT code", "values": {"formation energy": -0.61}, "magnetic_order": "none", "vCPU_hours": 0.22, "longest_run": "Our DFT code, PBEsol single point (8 atoms, 216 k-points, spin-polarised, light settings): 14 s on 4 vCPUs (AMD EPYC)"}, {"method": "revPBE", "program": "our DFT code", "values": {"formation energy": -0.461}, "magnetic_order": "none", "vCPU_hours": 0.29, "longest_run": "Our DFT code, revPBE relaxation (4 atoms, 4,356 k-points, 4 steps): 16 s on 4 vCPUs (AMD EPYC)"}, {"method": "RPBE", "program": "our DFT code", "notes": ["The ground state's runs didn't search the filling of the open d or f shell, so a state of lower energy, perhaps with a gap, may have been missed."], "values": {"formation energy": -0.459}, "magnetic_order": "antiferromagnetic, undecided", "vCPU_hours": 0.55, "longest_run": "Our DFT code, RPBE single point with band energies (8 atoms, 2,304 k-points, bands at 210 k-points, spin-polarised): 43 s on 16 vCPUs (Intel Xeon)"}], "GGAs with dispersion forces": [{"method": "BEEF-vdW", "program": "VASP 6.6.1", "values": {"formation energy": -0.568}, "magnetic_order": "none"}, {"method": "optB86b-vdW", "program": "VASP 6.6.1", "values": {"formation energy": -0.692}, "magnetic_order": "none"}, {"method": "optB88-vdW", "program": "VASP 6.6.1", "values": {"formation energy": -0.761}, "magnetic_order": "none"}, {"method": "PBE+D3", "program": "our DFT code", "values": {"formation energy": -0.531}, "magnetic_order": "none", "vCPU_hours": 0.37, "longest_run": "Our DFT code, PBE+D3 relaxation (4 atoms, 980 k-points, 8 steps): 17 s on 4 vCPUs (AMD EPYC)"}, {"method": "rev-vdW-DF2", "program": "VASP 6.6.1", "values": {"formation energy": -0.69}, "magnetic_order": "none"}, {"method": "revPBE+D3", "program": "our DFT code", "values": {"formation energy": -0.387}, "magnetic_order": "none", "vCPU_hours": 0.37, "longest_run": "Our DFT code, revPBE+D3 relaxation (4 atoms, 980 k-points, 11 steps): 22 s on 4 vCPUs (AMD EPYC)"}, {"method": "rVV10", "program": "VASP 6.6.1", "values": {"formation energy": -0.743}, "magnetic_order": "none"}, {"method": "vdW-DF-cx", "program": "VASP 6.6.1", "values": {"formation energy": -0.638}, "magnetic_order": "none"}, {"method": "vdW-DF2", "program": "VASP 6.6.1", "values": {"formation energy": -0.846}, "magnetic_order": "none"}, {"method": "vdW-DF3-opt2", "program": "VASP 6.6.1", "values": {"formation energy": -0.716}, "magnetic_order": "none"}], "meta-GGAs": [{"method": "LAK", "program": "VASP 6.6.1", "values": {"formation energy": -0.932}, "magnetic_order": "antiferromagnetic", "notes_on_the_results": {"notes": ["Its relaxed structure has space group Cccm."]}}, {"method": "MS2", "program": "VASP 6.6.1", "values": {"formation energy": -0.672}, "magnetic_order": "antiferromagnetic", "notes_on_the_results": {"notes": ["Its relaxed structure has space group P4_2/mmc, to within 0.1 Å."]}}, {"method": "revTPSS", "program": "VASP 6.6.1", "notes": ["The ground state's runs didn't search the filling of the open d or f shell, so a state of lower energy, perhaps with a gap, may have been missed.", "In our tests this functional took one or more elements, which it isn't run on, to energies that seem too low by over 0.1 eV per atom. A compound could do the same."], "values": {"formation energy": -0.501}, "magnetic_order": "antiferromagnetic"}, {"method": "r²SCAN", "program": "our DFT code", "values": {"formation energy": -0.761, "cohesive energy": 4.13}, "magnetic_order": "antiferromagnetic", "vCPU_hours": 0.75, "longest_run": "Our DFT code, r²SCAN relaxation (4 atoms, 864 k-points, 8 steps): 41 s on 4 vCPUs (Intel Xeon)"}, {"method": "r²SCAN+D3", "program": "our DFT code", "values": {"formation energy": -0.744}, "magnetic_order": "antiferromagnetic", "vCPU_hours": 0.69, "longest_run": "Our DFT code, r²SCAN+D3 relaxation (4 atoms, 384 k-points, spin-polarised, 8 steps): 19 s on 4 vCPUs (AMD EPYC)"}, {"method": "r²SCAN+D4", "program": "our DFT code", "values": {"formation energy": -0.775}, "magnetic_order": "antiferromagnetic", "vCPU_hours": 0.67, "longest_run": "Our DFT code, r²SCAN+D4 relaxation (4 atoms, 384 k-points, spin-polarised, 8 steps): 20 s on 4 vCPUs (AMD EPYC)"}, {"method": "r²SCAN+rVV10", "program": "our DFT code", "values": {"formation energy": -0.792, "cohesive energy": 4.28}, "magnetic_order": "antiferromagnetic", "vCPU_hours": 1.2, "longest_run": "Our DFT code, r²SCAN+rVV10 relaxation (4 atoms, 4,608 k-points, spin-polarised, 4 steps): 62 s on 16 vCPUs (Intel Xeon)"}, {"method": "SCAN", "program": "VASP 6.6.1", "values": {"formation energy": -0.806}, "magnetic_order": "antiferromagnetic", "notes_on_the_results": {"notes": ["Its relaxed structure has space group P4_2/mmc, to within 0.1 Å."]}}], "functionals with a Hubbard U": [{"method": "r²SCAN+U", "program": "our DFT code", "is_fitted_to_such_measurements": true, "notes": ["The reference energies of O₂, F₂, Cl₂ and each metal with a U, and most values of U, were fitted to measured formation enthalpies, which may have included this crystal's."], "values": {"formation energy": -0.804}, "magnetic_order": "antiferromagnetic", "vCPU_hours": 0.99, "longest_run": "Our DFT code, r²SCAN+U relaxation (4 atoms, 400 k-points, spin-polarised, 16 steps): 59 s on 4 vCPUs (Intel Xeon 6975P-C)"}], "hybrid functionals": [{"method": "B3LYP", "program": "our DFT code", "values": {"formation energy": -0.785}, "magnetic_order": "antiferromagnetic", "vCPU_hours": 6.0, "longest_run": "Our DFT code, r²SCAN single point with band energies (8 atoms, 462 k-points, bands at 683 k-points, spin-polarised): 5.2 min on 4 vCPUs (Intel Xeon)", "notes_on_the_results": {"notes": ["Its relaxed structure has space group P2/m."]}}, {"method": "HSE06", "program": "our DFT code", "values": {"formation energy": -0.707}, "magnetic_order": "antiferromagnetic", "vCPU_hours": 4.0, "longest_run": "Our DFT code, HSE06 single point (4 atoms, 240 k-points, spin-polarised): 93 s on 16 vCPUs (Intel Xeon)", "notes_on_the_results": {"notes": ["Its relaxed structure has space group P2/m, to within 0.1 Å."]}}, {"method": "HSE06+D3", "program": "our DFT code", "values": {"formation energy": -0.646}, "magnetic_order": "antiferromagnetic", "vCPU_hours": 4.6, "longest_run": "Our DFT code, HSE06+D3 single point (8 atoms, 120 k-points, spin-polarised): 2.8 min on 16 vCPUs (Intel Xeon)"}, {"method": "HSEsol", "program": "our DFT code", "values": {"formation energy": -0.737}, "magnetic_order": "antiferromagnetic", "vCPU_hours": 17, "longest_run": "Our DFT code, HSEsol relaxation (8 atoms, 120 k-points, spin-polarised, 15 steps): 22 min on 16 vCPUs (AMD EPYC)"}, {"method": "PBE0", "program": "our DFT code", "values": {"formation energy": -0.719}, "magnetic_order": "antiferromagnetic", "vCPU_hours": 4.6, "longest_run": "Our DFT code, PBE0 single point (8 atoms, 120 k-points, spin-polarised): 1.8 min on 16 vCPUs (AMD EPYC)", "notes_on_the_results": {"notes": ["Its relaxed structure has space group P2/m, to within 0.1 Å."]}}, {"method": "r²SCAN0", "program": "our DFT code", "values": {"formation energy": -0.94}, "magnetic_order": "antiferromagnetic", "vCPU_hours": 4.3, "longest_run": "Our DFT code, r²SCAN0 single point (8 atoms, 120 k-points, spin-polarised): 2.0 min on 16 vCPUs (Intel Xeon)"}, {"method": "r²SCANh", "program": "our DFT code", "values": {"formation energy": -0.819}, "magnetic_order": "antiferromagnetic", "vCPU_hours": 3.5, "longest_run": "Our DFT code, r²SCANh relaxation (8 atoms, 120 k-points, spin-polarised, 18 steps): 1.8 min on 16 vCPUs (AMD EPYC)", "notes_on_the_results": {"notes": ["Its relaxed structure has space group P2/m."]}}]}, "without_a_value": [{"methods": ["AM05 in VASP"], "why": "It ran, and gave no value of this that we count. Its report says: Elemental O couldn't be calculated in AM05, so there is no formation energy."}, {"methods": ["r²SCAN-L in VASP"], "why": "Our set-up doesn't run it."}, {"methods": ["OFR2 in VASP"], "why": "Our set-up doesn't run it."}], "notes_on_the_results": {"notes_on_several_methods": [{"methods": ["LDA", "BLYP", "PBE", "PBEsol", "revPBE", "RPBE", "BEEF-vdW", "optB86b-vdW", "optB88-vdW", "PBE+D3", "rev-vdW-DF2", "revPBE+D3", "rVV10", "vdW-DF-cx", "vdW-DF2", "vdW-DF3-opt2", "r²SCAN", "r²SCAN+D3", "r²SCAN+D4", "r²SCAN+rVV10"], "note": "Its relaxed structure has space group P4_2/mmc."}]}}